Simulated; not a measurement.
{"formula": "BaMg2F6", "space_group": "P4/mmm", "property": "relaxed structure and formation energy", "method": {"name": "r²SCAN", "program": "dft", "known_error": "On oxides and halides in our tests, it missed measured formation enthalpies by 0.07 eV per atom and volumes by 1% on average. Its competing phases and elements may have used any of our builds. Put on one zero, their energies agreed within 0.13 meV per atom in nine of ten, but about one magnetic run in fifty ended in another state."}, "notes": ["A learned potential took the relaxation's first steps, and DFT finished it. No distortion of lower symmetry was looked for, except any that an order of spins or orbitals brings, so the crystal may be unstable against one.", "The hull is built from a list of measured and predicted phases of these elements, in the same method. Most of those were relaxed by a learned potential and then loosely by DFT, which in a few left the potential's cell as it was.", "A label such as F1 counts that element's sites, in the structure's order.", "The formation energy is relative to bcc Ba, hcp Mg and F₂ molecules.", "Our list of phases has no other structure of this formula, so none was compared.", "The gap of a halide in r²SCAN is typically 25 to 35% too narrow, by our tests."], "values": {"formation_energy_eV_per_atom": -3.919, "energy_above_hull_meV_per_atom": 44, "cohesive_energy_eV_per_atom": 5.11, "band_gap_eV": 8.07, "gap_is_direct": false, "least_direct_gap_eV": 8.19, "density_g_per_cm3": 3.84, "volume_Å3_per_atom": 14.42, "magnetic_order": "none", "dimensions_of_bonding": 3, "is_polar": false, "nearest_neighbours_Å": {"Mg–F": 1.86, "Ba–F": 2.74}, "neighbours": {"Ba": "12 F (8 at 2.74 and 4 at 2.79 Å) [BaF₁₂ cuboctahedron]", "Mg": "6 F (1 at 1.86, 4 at 2.02 and 1 at 2.30 Å) [MgF₆ octahedron, uneven bonds, angles 78 to 102°]", "F1": "2 Mg at 2.30 Å (180° apart) and 4 Ba at 2.79 Å", "F2": "2 Mg at 1.86 Å (180° apart)", "F3": "2 Mg at 2.02 Å (157° apart) and 2 Ba at 2.74 Å"}, "shortest_distances_of_other_pairs_Å": {"Ba–Mg": 3.62, "Mg–Mg": 3.72, "Ba–Ba": 3.95}, "lowest_mixture_of_other_formulas": [{"formula": "Ba2Mg3F10", "space_group": "C2/m", "share_of_atoms": 0.625, "formation_energy_eV_per_atom": -3.988, "structure_is_from": "the Materials Project"}, {"formula": "Ba2Mg7F18", "space_group": "P-1", "share_of_atoms": 0.375, "formation_energy_eV_per_atom": -3.922, "structure_is_by_analogy": true}], "energy_above_that_mixture_meV_per_atom": 44}, "structure": {"cell": {"a": 3.951, "c": 8.314}, "sites": [["Ba", "1a", 0, 0, 0], ["Mg", "2h", 0.5, 0.5, 0.2761], ["F", "1c", 0.5, 0.5, 0], ["F", "1d", 0.5, 0.5, 0.5], ["F", "4i", 0, 0.5, 0.2277]], "relaxed_in": "r²SCAN", "before_relaxation": {"source": "a calculated one, made by putting other elements into a structure from the Materials Project or the Crystallography Open Database and relaxing it with the learned potential PET-OMat", "space_group": "P4/mmm", "cell": {"a": 3.991, "c": 8.515}, "sites": [["Ba", "1a", 0, 0, 0], ["Mg", "2h", 0.5, 0.5, 0.2787], ["F", "1c", 0.5, 0.5, 0], ["F", "1d", 0.5, 0.5, 0.5], ["F", "4i", 0, 0.5, 0.2282]]}}, "notes_on_the_results": {"notes": ["Through its 12 F, Ba shares faces with 4 Ba and 8 Mg, and corners with 4 Ba. Through its 6 F, Mg shares faces with 4 Ba, and corners with 6 Mg (Mg–F–Mg 157 to 180°).", "No moments survive from a start with parallel spins.", "The band gap is indirect, from M to Γ. The least direct gap lies at Γ."]}, "run_times": {"relaxation_and_ground_state": ["The learned potential PET-MAD, first guess at the structure, which DFT may not use (9 atoms): 12 s on 4 vCPUs (AMD EPYC).", "r²SCAN single point, 2 runs (9 atoms): 7 s (64 k-points, spin-polarised) and 9 s (294 k-points) on 4 vCPUs (Intel Xeon).", "r²SCAN relaxation (9 atoms, 64 k-points, 5 steps): 6 s on 4 vCPUs (Intel Xeon 6975P-C).", "r²SCAN single point with band energies, 2 runs (9 atoms, 64 k-points): 5 s (bands at 6 k-points) and 12 s (bands at 64 k-points) on 4 vCPUs (Intel Xeon).", "Together these used 3.4 vCPU-minutes."]}}